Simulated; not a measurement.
{"formula": "La2SnSe", "space_group": "Cmcm", "property": "Bader charges", "method": {"name": "r²SCAN+rVV10, with Bader's analysis of the density", "program": "our DFT code", "known_error": "In our tests on over 100 crystals, our DFT code's and VASP's mean charges of an element differed by 0.01 e in the median, and by about 0.3 e at most, in perchlorates, where our DFT code's match a calculation with all the electrons."}, "notes": ["Sites are numbered by element in the order of the structure's list, and are given only where an element's atoms differ by 0.05 e or more.", "A Bader charge is not an oxidation state: in a salt it's usually smaller, and in an alloy it also counts how the atoms share the space.", "Our own script averages the atoms' charges, and gives any maximum of the density on a bond between two like atoms of a non-metal or metalloid to those atoms.", "Electrons between the atoms, as in an electride, count as an atom's unless the density has a maximum there.", "The values leave out spin–orbit coupling."], "structure": {"cell": {"a": 4.518, "b": 24.175, "c": 4.424}, "sites": [["La", "4c", 0, 0.0677, 0.25], ["La", "4c", 0, 0.3151, 0.25], ["Sn", "4c", 0, 0.455, 0.25], ["Se", "4c", 0, 0.191, 0.25]], "relaxed_in": "r²SCAN+rVV10", "starting_structure": "a calculated one from the Alexandria database"}, "values": {"mean_charges_e": {"La": 1.41, "Sn": -1.31, "Se": -1.52}, "charges_of_unlike_sites_e": {"La1": 1.3, "La2": 1.53}, "mean_basin_volumes_Å3": {"La": 25.1, "Sn": 35.7, "Se": 34.9}}, "ground_state": {"method": "r²SCAN+rVV10", "program": "our DFT code", "energy_above_hull_meV_per_atom": 35, "magnetic_order": "none"}, "notes_on_the_results": {"notes": ["The remaining notes are on the crystal's structure and ground state.", "Another structure of this formula, one from Alexandria in space group I4_1/amd, lies 23 meV per atom below the crystal."]}, "run_times": {"this_property": ["Our DFT code, r²SCAN+rVV10 single point with Bader charges (8 atoms, 432 k-points): 13 s on 16 vCPUs (AMD EPYC)."]}}